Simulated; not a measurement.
{"formula": "FrAuI3", "space_group": "I4/mmm", "property": "electric field gradients and quadrupole couplings", "method": {"name": "r²SCAN+rVV10", "program": "dft", "known_error": "These runs use's own PAW data, which differ from the ground state's."}, "notes": ["The gradients are for atoms at rest. Vzz is the tensor's principal value of largest size. A coupling is the size of eQVzz/h, for the isotope's tabulated quadrupole moment Q (Stone, IAEA, INDC(NDS)-0833, 2021). A site's number counts its element's sites in the structure's order.", "Spin–orbit coupling is left out, which can move the gradients at and beside Au and I. In our tests it moved some heavy elements' by next to nothing, and Bi's in Bi₂Se₃ by over half.", "We haven't compared a gradient at Fr with measurement, so the known error doesn't cover it.", "The remaining notes are on the crystal's structure and ground state.", "Nearly all the compounds of Fr from which the hull is built are copies of like elements' compounds, so a missing competing phase is likelier than usual."], "caution": "The crystal's structure or ground state is in some doubt; see the notes after the results.", "structure": {"cell": {"a": 8.248, "c": 12.048}, "sites": [["Fr", "4d", 0, 0.5, 0.25], ["Au", "2a", 0, 0, 0], ["Au", "2b", 0, 0, 0.5], ["I", "4e", 0, 0, 0.2171], ["I", "8h", 0.2698, 0.2698, 0]], "relaxed_in": "r²SCAN+rVV10", "starting_structure": "a guess, made by putting other elements into another crystal's structure, with its cell estimated from like compounds, by learned potentials and a fit to DFT's volumes"}, "values": {"sites": {"Fr": {"Vzz_1e21_V_per_m2": 0.5, "asymmetry": 0.0}, "Au1": {"Vzz_1e21_V_per_m2": -32.2, "asymmetry": 0.0, "Vzz_axis": "along c (towards a neighbouring I)", "isotope": "197Au", "quadrupole_coupling_size_MHz": 426, "highest_NQR_line_MHz": 213}, "Au2": {"Vzz_1e21_V_per_m2": 11.0, "asymmetry": 0.0, "Vzz_axis": "along c", "isotope": "197Au", "quadrupole_coupling_size_MHz": 145, "highest_NQR_line_MHz": 72.7}, "I1": {"Vzz_1e21_V_per_m2": 61.0, "asymmetry": 0.0, "isotope": "127I", "quadrupole_coupling_size_MHz": 1015, "highest_NQR_line_MHz": 304}, "I2": {"Vzz_1e21_V_per_m2": 83.6, "asymmetry": 0.06, "isotope": "127I", "quadrupole_coupling_size_MHz": 1391, "highest_NQR_line_MHz": 417}}}, "ground_state": {"method": "r²SCAN+rVV10", "program": "dft", "energy_above_hull_meV_per_atom": 0, "magnetic_order": "none"}, "notes_on_the_results": {"notes": ["By Löwdin's projections in the DFT code, Au1's d orbitals hold 9.69 electrons, and dxy + dx²−y² − (dxz + dyz)/2 − dz² is +0.16, with z along the axis of Vzz; Au2's d orbitals hold 9.56 electrons, and dxy + dx²−y² − (dxz + dyz)/2 − dz² is −0.31, with z along the axis of Vzz. These counts move charge from anions to cations, so they compare only between sites with like neighbours, and to about 0.03 electron. A positive imbalance makes Vzz more positive, but uneven p orbitals, which aren't counted, often outweigh it.", "The gradient at Au1 and Au2 is less sure than the known error says. Those of linear gold(I) were 11 to 38% too small, and those of square-planar gold(III) up to 1.9 mm/s off, most of all where the measured one is near zero.", "The remaining notes are on the crystal's structure and ground state.", "In our tests on compounds of Rh, Ir, Pd, Pt or Au with oxygen or a halogen, so narrow a gap in r²SCAN+rVV10 was typically 45 to 65% narrower than HSE06's, which may itself be too wide."]}, "run_times": {"this_property": ["r²SCAN+rVV10 single point with electric field gradients (10 atoms, 5×5×5 k-mesh): 13 s on 4 vCPUs (Intel Xeon).", "r²SCAN+rVV10 single point (10 atoms, 5×5×5 k-mesh): 60 s on 4 vCPUs (Intel Xeon).", "Together these used 4.9 vCPU-minutes."]}}